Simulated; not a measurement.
{"formula": "NiPt3", "space_group": "P4/mmm", "property": "surface energy and work function", "of": {"face": "(1 0 0)", "termination": "half a plane of NiPt, with 2 Pt at 1.37 Å beneath it as cut"}, "method": {"name": "r²SCAN on a slab", "program": "dft", "known_error": "In our r²SCAN tests on four faces of Fe and Ni, work functions were 0.25 to 1.0 eV too low, and Fe's mean surface energy matched measurement; other magnets' are untested."}, "notes": ["The slab was started in the crystal's magnetic order, and no other was tried at the face.", "The surface stress is rough: in our test on one face of a metal, it went from 0.8 to 1.9 N/m with the mesh and the thickness.", "The moments are sizes, for each element's outermost atoms, however deep those lie. Each is within a sphere whose radius is about 0.4 of its atom's shortest bond, so a change in that bond at the face changes the value by that alone.", "The cut leaves half of one plane on each side, and a face that ends in a whole plane can have very different values.", "The cut breaks 33.7 Pt–Pt (2.74 to 2.83 Å), 19.3 Ni–Pt (2.60 Å) and 4.8 Ni–Ni (2.74 Å) bonds per nm², for the two new faces together.", "The slab is bare and stoichiometric. A learned potential (PET-OMat) chose its cut and starting positions, from which r²SCAN relaxed it. A reconstruction may have been missed, and no other thickness was tried.", "The values leave out spin–orbit coupling.", "The remaining notes are on the crystal's structure and ground state.", "r²SCAN can give a metal moments that are too large, or that the real one lacks, and can choose the wrong order."], "values": {"surface_energy_J_per_m2": 2.03, "work_function_eV": 5.09, "tensile_surface_stress_averaged_over_directions_N_per_m": 3.2, "outer_atoms_move_out_from_slab_middle_A": {"Ni": -0.31, "Pt": -0.48}, "moment_within_spheres_of_topmost_atoms_μB": {"Ni": 1.16, "Pt": 0.11}, "their_moment_within_spheres_in_the_crystal_μB": {"Ni": 1.1, "Pt": 0.24}}, "structure": {"cell": {"a": 2.744, "c": 7.564}, "sites": [["Ni", "1a", 0, 0, 0], ["Pt", "1b", 0, 0, 0.5], ["Pt", "2h", 0.5, 0.5, 0.2284]], "relaxed_in": "r²SCAN", "starting_structure": "a calculated one from the Alexandria database", "slab": {"atoms": 32, "thickness_A": 11.0, "surface_cell": {"a": 2.74, "b": 15.13, "gamma": 90.0}}}, "ground_state": {"method": "r²SCAN", "program": "dft", "energy_above_hull_meV_per_atom": 3, "magnetic_order": "ferromagnetic"}, "notes_on_the_results": {"notes": ["Relaxing forms new Pt–Pt bonds of 2.64 Å in place of severed ones.", "Another cut of this face gives 2.2 J/m², as the mean of its two sides.", "Another cut of this face gives 2.07 J/m²."]}, "run_times": {"this_property": ["The learned potential PET-OMat, first guess at the structure, which DFT may not use (4 atoms): 9 s on 4 vCPUs (Intel Xeon).", "The learned potential PET-OMat, screening and relaxations of candidate slabs, 3 runs (at most 96 atoms): from 26 s (1 face) to 1.8 min (14 faces) on 16 vCPUs, summing to 2.8 min.", "r²SCAN relaxation in a fixed cell, 5 runs (spin-polarised, cell with vacuum): from 13 s (8 atoms, 196 k-points, 4 steps) to 3.9 min (32 atoms, 42 k-points, 5 steps) on 16 vCPUs (AMD EPYC), summing to 7.7 min.", "r²SCAN single point, 5 runs (spin-polarised): from 40 s (8 atoms, 1,920 k-points) to 4.1 min (32 atoms, 80 k-points, cell with vacuum) on 16 vCPUs (AMD EPYC), summing to 8.7 min.", "r²SCAN single point, 4 runs (spin-polarised): from 24 s to 71 s (both of those: 4 atoms, 3,600 k-points) on 4 vCPUs (AMD EPYC), summing to 3.0 min.", "Together these used 5.3 vCPU-hours.", "These runs were for 5 cuts of its faces together."]}}